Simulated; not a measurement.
{"material": "amorphous Sr₀.₈Ca₀.₂O₁ on 4H-SiC", "family": "amorphous insulators on GaN and silicon carbide", "design": {"channel": "4H-SiC", "host": "Sr", "guest": "Ca", "share": 0.2, "nitrogen": 0}, "what": "one periodic stack of amorphous Sr₀.₈Ca₀.₂O₁ and 4H-SiC(0001), with two interfaces", "formula": "Ca10Sr40C120H24O62Si120", "method": "Quenched from the melt with the learned potential PET-MAD, and partly relaxed in r²SCAN with the channel's inner planes held. The barriers use this stack's line-up, HSE06 edges for the channel, and dielectric-dependent PBE0 edges for the vibrating glass. The channel is two mirrored halves, whose backs are capped with hydrogen and face each other across a gap.", "check_against_measurements": {"summary": "Barriers for holes were compared with 18 photoemission values from three groups, mostly of simple oxides on GaN. A change of insulator within one group's values was 0.63 eV off, against 1.03 eV for predicting no change, but among the metal oxides alone it was hardly better than predicting no change. Barriers for electrons failed the same check (1.6 eV off, no better than no change), and oxynitrides, the interface's own dipole and the other properties are unchecked.", "properties": {"barrier for holes": {"bar": "missed, with an error in a change of 0.63 eV, where 0.5 was allowed and predicting no change gives 1.03", "least_change_taken_as_resolved": "0.65 eV"}}, "failed": {"barrier for electrons": "an error in a change of 1.63 eV, against a bar of 0.50 and 1.60 for predicting no change"}}, "known_limit": "Against 12 measured cases on GaN and SiC, ten of this method's conduction edges were within about 0.8 eV, as often high as low. MgO's was about 3 eV too low, and that of an oxide of Al and Ti 1.5 eV too high. So a change in the barrier for electrons between insulators was no better than predicting none.", "caveats": ["By our own rule, a cell is partly crystallised if its cations' strongest Bragg peak is over half a perfect crystal's. Glassy ones have 0.15 to 0.4 of it, and some lie between.", "The hybrid's gaps of these glasses can miss those of real films by about 2 eV either way. Silica's is 9.9 eV against a measured 8.9 (Afanas'ev and Stesmans, 2000), and MgO's barriers on GaN are 2.3 eV for holes and 0.1 for electrons, against a measured 1.2 and 2.8 (Supardan and colleagues, 2019)."], "quench_ps": 13.8, "partly_crystallised": false, "strongest_bragg_peak_of_the_cations": 0.216, "barriers_ev": {"electrons": -1.772, "holes": 2.886}, "r2scan_gap_at_one_k_point_ev": 0.002, "largest_force_left_ev_angstrom": 0.311, "structure_from_learned_potential": {"lattice_angstrom": [[9.228, 5.328, 0.0], [-9.228, 5.328, 0.0], [0.0, 0.0, 56.085]], "sites_fractional": [["Si", 0.0011, 0.5052, 0.4902], ["Si", 0.1674, 0.8381, 0.4892], ["Si", 0.9991, 0.9986, 0.4803], ["Si", 0.1679, 0.3298, 0.4888], ["Si", 0.3369, 0.671, 0.4899], ["Si", 0.3449, 0.1665, 0.4881], ["Si", 0.4981, 0.4998, 0.4892], ["Si", 0.6701, 0.8349, 0.4893], ["Si", 0.511, 0.0023, 0.4893], ["Si", 0.6709, 0.3352, 0.489], ["Si", 0.8251, 0.6622, 0.4891], ["Si", 0.8388, 0.1748, 0.4893], ["C", 0.1682, 0.671, 0.4784], ["C", 0.3382, 0.9984, 0.4773], ["C", 0.1713, 0.1639, 0.477], ["C", 0.3316, 0.4998, 0.4777], ["C", 0.504, 0.8339, 0.4774], ["C", 0.5035, 0.3357, 0.4771], ["C", 0.664, 0.6669, 0.477], ["C", 0.835, 0.0045, 0.477], ["C", 0.6717, 0.1697, 0.477], ["C", 0.8356, 0.5018, 0.4773], ["C", 0.9976, 0.8305, 0.4769], ["C", 0.0049, 0.3385, 0.4777], ["Si", 0.1672, 0.6673, 0.4445], ["Si", 0.3349, 0.9993, 0.444], ["Si", 0.1685, 0.1673, 0.4429], ["Si", 0.333, 0.5007, 0.4442], ["Si", 0.5001, 0.8328, 0.4442], ["Si", 0.5012, 0.334, 0.4439], ["Si", 0.6652, 0.6659, 0.444], ["Si", 0.832, 0.0007, 0.443], ["Si", 0.6675, 0.1675, 0.444], ["Si", 0.8334, 0.4997, 0.4441], ["Si", 0.9995, 0.8314, 0.443], ["Si", 0.0007, 0.3354, 0.4442], ["C", 0.1667, 0.5, 0.4326], ["C", 0.3333, 0.8333, 0.4326], ["C", 0.1667, 1.0, 0.4326], ["C", 0.3333, 0.3333, 0.4326], ["C", 0.5, 0.6667, 0.4326], ["C", 0.5, 0.1667, 0.4326], ["C", 0.6667, 0.5, 0.4326], ["C", 0.8333, 0.8333, 0.4326], ["C", 0.6667, 1.0, 0.4326], ["C", 0.8333, 0.3333, 0.4326], ["C", 0.0, 0.6667, 0.4326], ["C", 0.0, 0.1667, 0.4326], ["Si", 0.1667, 0.5, 0.3988], ["Si", 0.3333, 0.8333, 0.3988], ["Si", 0.1667, 1.0, 0.3988], ["Si", 0.3333, 0.3333, 0.3988], ["Si", 0.5, 0.6667, 0.3988], ["Si", 0.5, 0.1667, 0.3988], ["Si", 0.6667, 0.5, 0.3988], ["Si", 0.8333, 0.8333, 0.3988], ["Si", 0.6667, 1.0, 0.3988], ["Si", 0.8333, 0.3333, 0.3988], ["Si", 0.0, 0.6667, 0.3988], ["Si", 0.0, 0.1667, 0.3988], ["C", 0.1667, 0.6667, 0.3876], ["C", 0.3333, 0.0, 0.3876], ["C", 0.1667, 0.1667, 0.3876], ["C", 0.3333, 0.5, 0.3876], ["C", 0.5, 0.8333, 0.3876], ["C", 0.5, 0.3333, 0.3876], ["C", 0.6667, 0.6667, 0.3876], ["C", 0.8333, 0.0, 0.3876], ["C", 0.6667, 0.1667, 0.3876], ["C", 0.8333, 0.5, 0.3876], ["C", 0.0, 0.8333, 0.3876], ["C", 0.0, 0.3333, 0.3876], ["Si", 0.1667, 0.6667, 0.3539], ["Si", 0.3333, 0.0, 0.3539], ["Si", 0.1667, 0.1667, 0.3539], ["Si", 0.3333, 0.5, 0.3539], ["Si", 0.5, 0.8333, 0.3539], ["Si", 0.5, 0.3333, 0.3539], ["Si", 0.6667, 0.6667, 0.3539], ["Si", 0.8333, 0.0, 0.3539], ["Si", 0.6667, 0.1667, 0.3539], ["Si", 0.8333, 0.5, 0.3539], ["Si", 0.0, 0.8333, 0.3539], ["Si", 0.0, 0.3333, 0.3539], ["C", 1.0, 0.5, 0.3428], ["C", 0.1667, 0.8333, 0.3428], ["C", 0.0, 0.0, 0.3428], ["C", 0.1667, 0.3333, 0.3428], ["C", 0.3333, 0.6667, 0.3428], ["C", 0.3333, 0.1667, 0.3428], ["C", 0.5, 0.5, 0.3428], ["C", 0.6667, 0.8333, 0.3428], ["C", 0.5, 1.0, 0.3428], ["C", 0.6667, 0.3333, 0.3428], ["C", 0.8333, 0.6667, 0.3428], ["C", 0.8333, 0.1667, 0.3428], ["Si", 1.0, 0.5, 0.309], ["Si", 0.1667, 0.8333, 0.309], ["Si", 0.0, 0.0, 0.309], ["Si", 0.1667, 0.3333, 0.309], ["Si", 0.3333, 0.6667, 0.309], ["Si", 0.3333, 0.1667, 0.309], ["Si", 0.5, 0.5, 0.309], ["Si", 0.6667, 0.8333, 0.309], ["Si", 0.5, 1.0, 0.309], ["Si", 0.6667, 0.3333, 0.309], ["Si", 0.8333, 0.6667, 0.309], ["Si", 0.8333, 0.1667, 0.309], ["C", 0.1667, 0.6667, 0.2978], ["C", 0.3333, 0.0, 0.2978], ["C", 0.1667, 0.1667, 0.2978], ["C", 0.3333, 0.5, 0.2978], ["C", 0.5, 0.8333, 0.2978], ["C", 0.5, 0.3333, 0.2978], ["C", 0.6667, 0.6667, 0.2978], ["C", 0.8333, 0.0, 0.2978], ["C", 0.6667, 0.1667, 0.2978], ["C", 0.8333, 0.5, 0.2978], ["C", 0.0, 0.8333, 0.2978], ["C", 0.0, 0.3333, 0.2978], ["H", 0.1667, 0.6667, 0.2787], ["H", 0.3333, 0.0, 0.2787], ["H", 0.1667, 0.1667, 0.2787], ["H", 0.3333, 0.5, 0.2787], ["H", 0.5, 0.8333, 0.2787], ["H", 0.5, 0.3333, 0.2787], ["H", 0.6667, 0.6667, 0.2787], ["H", 0.8333, 0.0, 0.2787], ["H", 0.6667, 0.1667, 0.2787], ["H", 0.8333, 0.5, 0.2787], ["H", 0.0, 0.8333, 0.2787], ["H", 0.0, 0.3333, 0.2787], ["Si", 0.0021, 0.5012, 0.0107], ["Si", 0.1668, 0.8332, 0.9978], ["Si", 0.0053, 0.0019, 0.9981], ["Si", 0.1654, 0.3311, 0.9981], ["Si", 0.3248, 0.656, 0.9989], ["Si", 0.3377, 0.1689, 0.9972], ["Si", 0.5021, 0.5035, 0.9984], ["Si", 0.6678, 0.8355, 0.9972], ["Si", 0.4993, 0.9983, 0.9986], ["Si", 0.6689, 0.3388, 0.9987], ["Si", 0.8397, 0.6737, 0.9988], ["Si", 0.8309, 0.1773, 0.9989], ["C", 0.1682, 0.6697, 0.0123], ["C", 0.333, 0.9999, 0.01], ["C", 0.1699, 0.168, 0.0103], ["C", 0.3321, 0.4964, 0.011], ["C", 0.497, 0.8288, 0.0099], ["C", 0.502, 0.3364, 0.0104], ["C", 0.6702, 0.67, 0.0102], ["C", 0.8349, 0.0057, 0.0093], ["C", 0.6636, 0.1687, 0.0111], ["C", 0.8351, 0.5034, 0.0119], ["C", 0.0034, 0.836, 0.0111], ["C", 0.002, 0.3336, 0.0122], ["Si", 0.1691, 0.6695, 0.0458], ["Si", 0.333, 0.0006, 0.0438], ["Si", 0.1681, 0.1669, 0.0439], ["Si", 0.3338, 0.4991, 0.0442], ["Si", 0.5001, 0.8323, 0.0438], ["Si", 0.4995, 0.3331, 0.044], ["Si", 0.6673, 0.6681, 0.0439], ["Si", 0.833, 0.0005, 0.0435], ["Si", 0.665, 0.1661, 0.0443], ["Si", 0.8315, 0.5006, 0.0457], ["Si", 0.0008, 0.8348, 0.0443], ["Si", 0.0006, 0.3312, 0.0458], ["C", 0.1667, 0.5, 0.056], ["C", 0.3333, 0.8333, 0.056], ["C", 0.1667, 1.0, 0.056], ["C", 0.3333, 0.3333, 0.056], ["C", 0.5, 0.6667, 0.056], ["C", 0.5, 0.1667, 0.056], ["C", 0.6667, 0.5, 0.056], ["C", 0.8333, 0.8333, 0.056], ["C", 0.6667, 1.0, 0.056], ["C", 0.8333, 0.3333, 0.056], ["C", 0.0, 0.6667, 0.056], ["C", 0.0, 0.1667, 0.056], ["Si", 0.1667, 0.5, 0.0898], ["Si", 0.3333, 0.8333, 0.0898], ["Si", 0.1667, 1.0, 0.0898], ["Si", 0.3333, 0.3333, 0.0898], ["Si", 0.5, 0.6667, 0.0898], ["Si", 0.5, 0.1667, 0.0898], ["Si", 0.6667, 0.5, 0.0898], ["Si", 0.8333, 0.8333, 0.0898], ["Si", 0.6667, 1.0, 0.0898], ["Si", 0.8333, 0.3333, 0.0898], ["Si", 0.0, 0.6667, 0.0898], ["Si", 0.0, 0.1667, 0.0898], ["C", 0.1667, 0.6667, 0.101], ["C", 0.3333, 0.0, 0.101], ["C", 0.1667, 0.1667, 0.101], ["C", 0.3333, 0.5, 0.101], ["C", 0.5, 0.8333, 0.101], ["C", 0.5, 0.3333, 0.101], ["C", 0.6667, 0.6667, 0.101], ["C", 0.8333, 0.0, 0.101], ["C", 0.6667, 0.1667, 0.101], ["C", 0.8333, 0.5, 0.101], ["C", 0.0, 0.8333, 0.101], ["C", 0.0, 0.3333, 0.101], ["Si", 0.1667, 0.6667, 0.1347], ["Si", 0.3333, 0.0, 0.1347], ["Si", 0.1667, 0.1667, 0.1347], ["Si", 0.3333, 0.5, 0.1347], ["Si", 0.5, 0.8333, 0.1347], ["Si", 0.5, 0.3333, 0.1347], ["Si", 0.6667, 0.6667, 0.1347], ["Si", 0.8333, 0.0, 0.1347], ["Si", 0.6667, 0.1667, 0.1347], ["Si", 0.8333, 0.5, 0.1347], ["Si", 0.0, 0.8333, 0.1347], ["Si", 0.0, 0.3333, 0.1347], ["C", 1.0, 0.5, 0.1458], ["C", 0.1667, 0.8333, 0.1458], ["C", 0.0, 0.0, 0.1458], ["C", 0.1667, 0.3333, 0.1458], ["C", 0.3333, 0.6667, 0.1458], ["C", 0.3333, 0.1667, 0.1458], ["C", 0.5, 0.5, 0.1458], ["C", 0.6667, 0.8333, 0.1458], ["C", 0.5, 1.0, 0.1458], ["C", 0.6667, 0.3333, 0.1458], ["C", 0.8333, 0.6667, 0.1458], ["C", 0.8333, 0.1667, 0.1458], ["Si", 1.0, 0.5, 0.1796], ["Si", 0.1667, 0.8333, 0.1796], ["Si", 0.0, 0.0, 0.1796], ["Si", 0.1667, 0.3333, 0.1796], ["Si", 0.3333, 0.6667, 0.1796], ["Si", 0.3333, 0.1667, 0.1796], ["Si", 0.5, 0.5, 0.1796], ["Si", 0.6667, 0.8333, 0.1796], ["Si", 0.5, 1.0, 0.1796], ["Si", 0.6667, 0.3333, 0.1796], ["Si", 0.8333, 0.6667, 0.1796], ["Si", 0.8333, 0.1667, 0.1796], ["C", 0.1667, 0.6667, 0.1908], ["C", 0.3333, 0.0, 0.1908], ["C", 0.1667, 0.1667, 0.1908], ["C", 0.3333, 0.5, 0.1908], ["C", 0.5, 0.8333, 0.1908], ["C", 0.5, 0.3333, 0.1908], ["C", 0.6667, 0.6667, 0.1908], ["C", 0.8333, 0.0, 0.1908], ["C", 0.6667, 0.1667, 0.1908], ["C", 0.8333, 0.5, 0.1908], ["C", 0.0, 0.8333, 0.1908], ["C", 0.0, 0.3333, 0.1908], ["H", 0.1667, 0.6667, 0.2099], ["H", 0.3333, 0.0, 0.2099], ["H", 0.1667, 0.1667, 0.2099], ["H", 0.3333, 0.5, 0.2099], ["H", 0.5, 0.8333, 0.2099], ["H", 0.5, 0.3333, 0.2099], ["H", 0.6667, 0.6667, 0.2099], ["H", 0.8333, 0.0, 0.2099], ["H", 0.6667, 0.1667, 0.2099], ["H", 0.8333, 0.5, 0.2099], ["H", 0.0, 0.8333, 0.2099], ["H", 0.0, 0.3333, 0.2099], ["O", 0.2836, 0.6263, 0.9712], ["O", 0.5862, 0.43, 0.7761], ["Sr", 0.1953, 0.4587, 0.6626], ["Ca", 0.3542, 0.9704, 0.5389], ["O", 0.0698, 0.3164, 0.6275], ["O", 0.1178, 0.8554, 0.7132], ["Sr", 0.1635, 0.1629, 0.6414], ["Sr", 0.2543, 0.1096, 0.7007], ["Sr", 0.1115, 0.4628, 0.7289], ["Ca", 0.1343, 0.0835, 0.532], ["Ca", 0.7251, 0.6675, 0.7832], ["O", 0.0244, 0.9567, 0.6153], ["Sr", 0.8796, 0.8181, 0.712], ["O", 0.3266, 0.5579, 0.5767], ["O", 0.7043, 0.3421, 0.6386], ["O", 0.6679, 0.8371, 0.9682], ["O", 0.6931, 0.3691, 0.9706], ["O", 0.8668, 0.8836, 0.9197], ["O", 0.1604, 0.8072, 0.9696], ["Sr", 0.5316, 0.5788, 0.8815], ["O", 0.0107, 0.6904, 0.6484], ["Sr", 0.8673, 0.0601, 0.9473], ["O", 0.8559, 0.7019, 0.7507], ["Sr", 0.5625, 0.1272, 0.727], ["Ca", 0.8633, 0.4909, 0.6679], ["Ca", 0.4684, 0.5085, 0.5969], ["Ca", 0.1126, 0.4583, 0.5952], ["O", 0.655, 0.8263, 0.7836], ["Sr", 0.1325, 0.8184, 0.7541], ["O", 0.0172, 0.0179, 0.6778], ["O", 0.3776, 0.2934, 0.6147], ["O", 0.3502, 0.1595, 0.5168], ["O", 0.1437, 0.3197, 0.9697], ["Sr", 0.5442, 0.4371, 0.6479], ["Sr", 0.6942, 0.9394, 0.8228], ["Sr", 0.7888, 0.0275, 0.55], ["O", 0.9327, 0.589, 0.9243], ["O", 0.3407, 0.675, 0.5187], ["O", 0.4261, 0.0088, 0.6918], ["Sr", 0.5352, 0.6799, 0.5444], ["Sr", 0.5919, 0.1951, 0.7857], ["Ca", 0.8279, 0.3312, 0.5434], ["O", 0.5235, 0.7077, 0.9122], ["O", 0.7765, 0.2926, 0.7519], ["O", 0.0864, 0.2781, 0.7567], ["O", 0.5689, 0.4203, 0.9086], ["Sr", 0.2055, 0.7923, 0.6774], ["O", 0.8154, 0.6628, 0.517], ["Sr", 0.3524, 0.3617, 0.758], ["Sr", 0.9851, 0.3851, 0.7838], ["O", 0.4885, 0.4952, 0.5177], ["O", 0.6784, 0.2714, 0.5761], ["Sr", 0.8179, 0.0639, 0.7595], ["O", 0.0138, 0.6015, 0.5842], ["O", 0.8557, 0.6704, 0.9704], ["O", 0.7344, 0.6043, 0.6832], ["O", 0.1632, 0.2957, 0.5169], ["Sr", 0.4482, 0.7911, 0.9461], ["Sr", 0.5233, 0.8149, 0.6291], ["O", 0.8389, 0.2202, 0.9713], ["Sr", 0.9652, 0.714, 0.5474], ["O", 0.3755, 0.7001, 0.6678], ["O", 0.7829, 0.1638, 0.7988], ["O", 0.2913, 0.0993, 0.565], ["Sr", 0.8619, 0.8104, 0.6518], ["Sr", 0.4955, 0.4959, 0.7023], ["Sr", 0.5211, 0.3455, 0.5453], ["O", 0.0002, 0.5109, 0.5194], ["O", 0.5037, 0.9968, 0.97], ["O", 0.7154, 0.0211, 0.6497], ["Sr", 0.8758, 0.1324, 0.6836], ["Sr", 0.4545, 0.1384, 0.5974], ["Sr", 0.6871, 0.6382, 0.939], ["O", 0.9931, 0.2619, 0.5717], ["O", 0.7374, 0.9826, 0.717], ["O", 0.0126, 0.9953, 0.9696], ["Sr", 0.5661, 0.1854, 0.9444], ["O", 0.5002, 0.5118, 0.9697], ["O", 0.6744, 0.9344, 0.5903], ["O", 0.6908, 0.8539, 0.5175], ["O", 0.4348, 0.976, 0.7594], ["O", 0.3302, 0.3303, 0.6734], ["O", 0.153, 0.8567, 0.518], ["O", 0.3919, 0.5885, 0.7308], ["O", 0.6544, 0.5711, 0.5721], ["Sr", 0.9746, 0.5141, 0.9593], ["O", 0.8506, 0.1841, 0.5177], ["O", 0.6752, 0.3348, 0.5175], ["O", 0.6378, 0.6543, 0.6252], ["O", 0.5283, 0.0069, 0.5177], ["Ca", 0.1151, 0.1255, 0.5849], ["Sr", 0.5475, 0.1028, 0.6557], ["Sr", 0.8002, 0.8104, 0.5923], ["Sr", 0.7746, 0.4804, 0.5999], ["Ca", 0.019, 0.8358, 0.9428], ["Sr", 0.1359, 0.8042, 0.6133], ["O", 0.6537, 0.801, 0.8558], ["Sr", 0.7777, 0.3966, 0.9011], ["Sr", 0.7163, 0.9309, 0.895], ["O", 0.3816, 0.9459, 0.6265], ["O", 0.1477, 0.6128, 0.7628], ["Sr", 0.3272, 0.3467, 0.945], ["O", 0.9971, 0.4117, 0.6879], ["O", 0.4743, 0.3042, 0.7259], ["O", 0.3524, 0.1777, 0.9683], ["Ca", 0.7206, 0.4616, 0.7438], ["Sr", 0.4984, 0.8191, 0.7031], ["O", 0.9633, 0.9483, 0.5591], ["Sr", 0.8148, 0.1648, 0.611], ["Sr", 0.1719, 0.4714, 0.5418], ["O", 0.7193, 0.1497, 0.9132], ["Sr", 0.4152, 0.7467, 0.767]]}, "structure_after_r2scan": {"lattice_angstrom": [[9.228, 5.328, 0.0], [-9.228, 5.328, 0.0], [0.0, 0.0, 56.085]], "sites_fractional": [["Si", 0.9968, 0.501, 0.4907], ["Si", 0.1655, 0.8358, 0.4892], ["Si", 0.9961, 0.996, 0.4802], ["Si", 0.1654, 0.3262, 0.489], ["Si", 0.331, 0.666, 0.4903], ["Si", 0.3401, 0.1636, 0.4881], ["Si", 0.4957, 0.499, 0.4894], ["Si", 0.6652, 0.8292, 0.4894], ["Si", 0.5084, 0.999, 0.4898], ["Si", 0.6669, 0.3325, 0.4892], ["Si", 0.8233, 0.6604, 0.4892], ["Si", 0.8363, 0.1722, 0.4894], ["C", 0.1643, 0.6677, 0.4788], ["C", 0.3368, 0.9967, 0.4777], ["C", 0.1683, 0.1617, 0.4769], ["C", 0.3289, 0.4973, 0.478], ["C", 0.4998, 0.8302, 0.4779], ["C", 0.5004, 0.334, 0.4776], ["C", 0.6625, 0.6643, 0.4772], ["C", 0.8313, 0.001, 0.4775], ["C", 0.6689, 0.1671, 0.4775], ["C", 0.8327, 0.499, 0.4777], ["C", 0.996, 0.8287, 0.4771], ["C", 0.0028, 0.336, 0.4782], ["Si", 0.1664, 0.6666, 0.4446], ["Si", 0.3349, 0.9989, 0.4441], ["Si", 0.1679, 0.1667, 0.4428], ["Si", 0.3324, 0.5002, 0.4444], ["Si", 0.4992, 0.8319, 0.4444], ["Si", 0.5007, 0.3336, 0.4441], ["Si", 0.6646, 0.6652, 0.444], ["Si", 0.8315, 0.0001, 0.4431], ["Si", 0.6671, 0.1671, 0.4441], ["Si", 0.8328, 0.4991, 0.4443], ["Si", 0.9991, 0.8312, 0.443], ["Si", 0.0005, 0.3351, 0.4444], ["C", 0.1667, 0.5, 0.4326], ["C", 0.3333, 0.8333, 0.4326], ["C", 0.1667, 1.0, 0.4326], ["C", 0.3333, 0.3333, 0.4326], ["C", 0.5, 0.6667, 0.4326], ["C", 0.5, 0.1667, 0.4326], ["C", 0.6667, 0.5, 0.4326], ["C", 0.8333, 0.8333, 0.4326], ["C", 0.6667, 1.0, 0.4326], ["C", 0.8333, 0.3333, 0.4326], ["C", 0.0, 0.6667, 0.4326], ["C", 0.0, 0.1667, 0.4326], ["Si", 0.1667, 0.5, 0.3988], ["Si", 0.3333, 0.8333, 0.3988], ["Si", 0.1667, 1.0, 0.3988], ["Si", 0.3333, 0.3333, 0.3988], ["Si", 0.5, 0.6667, 0.3988], ["Si", 0.5, 0.1667, 0.3988], ["Si", 0.6667, 0.5, 0.3988], ["Si", 0.8333, 0.8333, 0.3988], ["Si", 0.6667, 1.0, 0.3988], ["Si", 0.8333, 0.3333, 0.3988], ["Si", 0.0, 0.6667, 0.3988], ["Si", 0.0, 0.1667, 0.3988], ["C", 0.1667, 0.6667, 0.3876], ["C", 0.3333, 0.0, 0.3876], ["C", 0.1667, 0.1667, 0.3876], ["C", 0.3333, 0.5, 0.3876], ["C", 0.5, 0.8333, 0.3876], ["C", 0.5, 0.3333, 0.3876], ["C", 0.6667, 0.6667, 0.3876], ["C", 0.8333, 0.0, 0.3876], ["C", 0.6667, 0.1667, 0.3876], ["C", 0.8333, 0.5, 0.3876], ["C", 0.0, 0.8333, 0.3876], ["C", 0.0, 0.3333, 0.3876], ["Si", 0.1667, 0.6667, 0.3539], ["Si", 0.3333, 0.0, 0.3539], ["Si", 0.1667, 0.1667, 0.3539], ["Si", 0.3333, 0.5, 0.3539], ["Si", 0.5, 0.8333, 0.3539], ["Si", 0.5, 0.3333, 0.3539], ["Si", 0.6667, 0.6667, 0.3539], ["Si", 0.8333, 0.0, 0.3539], ["Si", 0.6667, 0.1667, 0.3539], ["Si", 0.8333, 0.5, 0.3539], ["Si", 0.0, 0.8333, 0.3539], ["Si", 0.0, 0.3333, 0.3539], ["C", 1.0, 0.5, 0.3428], ["C", 0.1667, 0.8333, 0.3428], ["C", 0.0, 0.0, 0.3428], ["C", 0.1667, 0.3333, 0.3428], ["C", 0.3333, 0.6667, 0.3428], ["C", 0.3333, 0.1667, 0.3428], ["C", 0.5, 0.5, 0.3428], ["C", 0.6667, 0.8333, 0.3428], ["C", 0.5, 1.0, 0.3428], ["C", 0.6667, 0.3333, 0.3428], ["C", 0.8333, 0.6667, 0.3428], ["C", 0.8333, 0.1667, 0.3428], ["Si", 1.0, 0.5, 0.309], ["Si", 0.1667, 0.8333, 0.309], ["Si", 0.0, 0.0, 0.309], ["Si", 0.1667, 0.3333, 0.309], ["Si", 0.3333, 0.6667, 0.309], ["Si", 0.3333, 0.1667, 0.309], ["Si", 0.5, 0.5, 0.309], ["Si", 0.6667, 0.8333, 0.309], ["Si", 0.5, 1.0, 0.309], ["Si", 0.6667, 0.3333, 0.309], ["Si", 0.8333, 0.6667, 0.309], ["Si", 0.8333, 0.1667, 0.309], ["C", 0.1667, 0.6667, 0.2978], ["C", 0.3333, 0.0, 0.2978], ["C", 0.1667, 0.1667, 0.2978], ["C", 0.3333, 0.5, 0.2978], ["C", 0.5, 0.8333, 0.2978], ["C", 0.5, 0.3333, 0.2978], ["C", 0.6667, 0.6667, 0.2978], ["C", 0.8333, 0.0, 0.2978], ["C", 0.6667, 0.1667, 0.2978], ["C", 0.8333, 0.5, 0.2978], ["C", 0.0, 0.8333, 0.2978], ["C", 0.0, 0.3333, 0.2978], ["H", 0.1667, 0.6667, 0.2787], ["H", 0.3333, 0.0, 0.2787], ["H", 0.1667, 0.1667, 0.2787], ["H", 0.3333, 0.5, 0.2787], ["H", 0.5, 0.8333, 0.2787], ["H", 0.5, 0.3333, 0.2787], ["H", 0.6667, 0.6667, 0.2787], ["H", 0.8333, 0.0, 0.2787], ["H", 0.6667, 0.1667, 0.2787], ["H", 0.8333, 0.5, 0.2787], ["H", 0.0, 0.8333, 0.2787], ["H", 0.0, 0.3333, 0.2787], ["Si", 0.0023, 0.5011, 0.0099], ["Si", 0.1659, 0.8322, 0.9981], ["Si", 0.0049, 0.0015, 0.9985], ["Si", 0.1648, 0.3308, 0.9983], ["Si", 0.3248, 0.6564, 0.9993], ["Si", 0.3369, 0.1684, 0.9976], ["Si", 0.5017, 0.5039, 0.9985], ["Si", 0.668, 0.8359, 0.9975], ["Si", 0.4991, 0.9988, 0.9989], ["Si", 0.6682, 0.3387, 0.9992], ["Si", 0.838, 0.6728, 0.9991], ["Si", 0.8312, 0.1783, 0.9992], ["C", 0.1678, 0.6692, 0.0124], ["C", 0.3317, 0.9989, 0.0102], ["C", 0.1691, 0.1668, 0.0105], ["C", 0.3315, 0.4952, 0.0111], ["C", 0.4964, 0.8287, 0.01], ["C", 0.5003, 0.3354, 0.0106], ["C", 0.6687, 0.6695, 0.0103], ["C", 0.8339, 0.0055, 0.0094], ["C", 0.6619, 0.1677, 0.0114], ["C", 0.8346, 0.5028, 0.0118], ["C", 0.0017, 0.8349, 0.0112], ["C", 0.0017, 0.3334, 0.0123], ["Si", 0.1686, 0.6691, 0.046], ["Si", 0.3328, 0.0004, 0.044], ["Si", 0.1681, 0.167, 0.044], ["Si", 0.3337, 0.499, 0.0444], ["Si", 0.4999, 0.8322, 0.044], ["Si", 0.4995, 0.3332, 0.0442], ["Si", 0.6672, 0.668, 0.0441], ["Si", 0.8332, 0.0007, 0.0437], ["Si", 0.6651, 0.1662, 0.0446], ["Si", 0.832, 0.5006, 0.0457], ["Si", 0.0008, 0.8346, 0.0444], ["Si", 0.0007, 0.3317, 0.0459], ["C", 0.1667, 0.5, 0.056], ["C", 0.3333, 0.8333, 0.056], ["C", 0.1667, 1.0, 0.056], ["C", 0.3333, 0.3333, 0.056], ["C", 0.5, 0.6667, 0.056], ["C", 0.5, 0.1667, 0.056], ["C", 0.6667, 0.5, 0.056], ["C", 0.8333, 0.8333, 0.056], ["C", 0.6667, 1.0, 0.056], ["C", 0.8333, 0.3333, 0.056], ["C", 0.0, 0.6667, 0.056], ["C", 0.0, 0.1667, 0.056], ["Si", 0.1667, 0.5, 0.0898], ["Si", 0.3333, 0.8333, 0.0898], ["Si", 0.1667, 1.0, 0.0898], ["Si", 0.3333, 0.3333, 0.0898], ["Si", 0.5, 0.6667, 0.0898], ["Si", 0.5, 0.1667, 0.0898], ["Si", 0.6667, 0.5, 0.0898], ["Si", 0.8333, 0.8333, 0.0898], ["Si", 0.6667, 1.0, 0.0898], ["Si", 0.8333, 0.3333, 0.0898], ["Si", 0.0, 0.6667, 0.0898], ["Si", 0.0, 0.1667, 0.0898], ["C", 0.1667, 0.6667, 0.101], ["C", 0.3333, 0.0, 0.101], ["C", 0.1667, 0.1667, 0.101], ["C", 0.3333, 0.5, 0.101], ["C", 0.5, 0.8333, 0.101], ["C", 0.5, 0.3333, 0.101], ["C", 0.6667, 0.6667, 0.101], ["C", 0.8333, 0.0, 0.101], ["C", 0.6667, 0.1667, 0.101], ["C", 0.8333, 0.5, 0.101], ["C", 0.0, 0.8333, 0.101], ["C", 0.0, 0.3333, 0.101], ["Si", 0.1667, 0.6667, 0.1347], ["Si", 0.3333, 0.0, 0.1347], ["Si", 0.1667, 0.1667, 0.1347], ["Si", 0.3333, 0.5, 0.1347], ["Si", 0.5, 0.8333, 0.1347], ["Si", 0.5, 0.3333, 0.1347], ["Si", 0.6667, 0.6667, 0.1347], ["Si", 0.8333, 0.0, 0.1347], ["Si", 0.6667, 0.1667, 0.1347], ["Si", 0.8333, 0.5, 0.1347], ["Si", 0.0, 0.8333, 0.1347], ["Si", 0.0, 0.3333, 0.1347], ["C", 1.0, 0.5, 0.1458], ["C", 0.1667, 0.8333, 0.1458], ["C", 0.0, 0.0, 0.1458], ["C", 0.1667, 0.3333, 0.1458], ["C", 0.3333, 0.6667, 0.1458], ["C", 0.3333, 0.1667, 0.1458], ["C", 0.5, 0.5, 0.1458], ["C", 0.6667, 0.8333, 0.1458], ["C", 0.5, 1.0, 0.1458], ["C", 0.6667, 0.3333, 0.1458], ["C", 0.8333, 0.6667, 0.1458], ["C", 0.8333, 0.1667, 0.1458], ["Si", 1.0, 0.5, 0.1796], ["Si", 0.1667, 0.8333, 0.1796], ["Si", 0.0, 0.0, 0.1796], ["Si", 0.1667, 0.3333, 0.1796], ["Si", 0.3333, 0.6667, 0.1796], ["Si", 0.3333, 0.1667, 0.1796], ["Si", 0.5, 0.5, 0.1796], ["Si", 0.6667, 0.8333, 0.1796], ["Si", 0.5, 1.0, 0.1796], ["Si", 0.6667, 0.3333, 0.1796], ["Si", 0.8333, 0.6667, 0.1796], ["Si", 0.8333, 0.1667, 0.1796], ["C", 0.1667, 0.6667, 0.1908], ["C", 0.3333, 0.0, 0.1908], ["C", 0.1667, 0.1667, 0.1908], ["C", 0.3333, 0.5, 0.1908], ["C", 0.5, 0.8333, 0.1908], ["C", 0.5, 0.3333, 0.1908], ["C", 0.6667, 0.6667, 0.1908], ["C", 0.8333, 0.0, 0.1908], ["C", 0.6667, 0.1667, 0.1908], ["C", 0.8333, 0.5, 0.1908], ["C", 0.0, 0.8333, 0.1908], ["C", 0.0, 0.3333, 0.1908], ["H", 0.1667, 0.6667, 0.2099], ["H", 0.3333, 0.0, 0.2099], ["H", 0.1667, 0.1667, 0.2099], ["H", 0.3333, 0.5, 0.2099], ["H", 0.5, 0.8333, 0.2099], ["H", 0.5, 0.3333, 0.2099], ["H", 0.6667, 0.6667, 0.2099], ["H", 0.8333, 0.0, 0.2099], ["H", 0.6667, 0.1667, 0.2099], ["H", 0.8333, 0.5, 0.2099], ["H", 0.0, 0.8333, 0.2099], ["H", 0.0, 0.3333, 0.2099], ["O", 0.2834, 0.6256, 0.9716], ["O", 0.5181, 0.4354, 0.7781], ["Sr", 0.125, 0.4523, 0.665], ["Ca", 0.3513, 0.9776, 0.5388], ["O", 0.0235, 0.3122, 0.6291], ["O", 0.088, 0.8001, 0.7139], ["Sr", 0.1031, 0.1498, 0.6428], ["Sr", 0.2131, 0.1149, 0.7015], ["Sr", 0.0405, 0.4656, 0.7305], ["Ca", 0.1184, 0.0679, 0.5311], ["Ca", 0.6736, 0.6707, 0.7851], ["O", 0.9733, 0.9389, 0.6165], ["Sr", 0.855, 0.7773, 0.7102], ["O", 0.2959, 0.5601, 0.5807], ["O", 0.641, 0.3129, 0.6419], ["O", 0.6682, 0.8382, 0.9686], ["O", 0.6888, 0.3661, 0.971], ["O", 0.8708, 0.8912, 0.9201], ["O", 0.1572, 0.8046, 0.9699], ["Sr", 0.5189, 0.5806, 0.8816], ["O", 0.9559, 0.6677, 0.6488], ["Sr", 0.87, 0.064, 0.9477], ["O", 0.8049, 0.6992, 0.7521], ["Sr", 0.5296, 0.1475, 0.7239], ["Ca", 0.8028, 0.4689, 0.6691], ["Ca", 0.4192, 0.4721, 0.5973], ["Ca", 0.0738, 0.4454, 0.596], ["O", 0.6017, 0.8277, 0.7858], ["Sr", 0.0844, 0.8133, 0.7564], ["O", 0.9674, 0.9865, 0.6815], ["O", 0.318, 0.2584, 0.6171], ["O", 0.3388, 0.1536, 0.517], ["O", 0.1419, 0.3167, 0.9699], ["Sr", 0.4815, 0.4052, 0.6506], ["Sr", 0.6523, 0.9422, 0.824], ["Sr", 0.774, 0.0116, 0.5481], ["O", 0.9094, 0.5865, 0.9243], ["O", 0.326, 0.6635, 0.5194], ["O", 0.3757, 0.0331, 0.6895], ["Sr", 0.5106, 0.677, 0.545], ["Sr", 0.5174, 0.1844, 0.7841], ["Ca", 0.8071, 0.315, 0.5435], ["O", 0.5261, 0.7153, 0.9123], ["O", 0.7104, 0.3027, 0.754], ["O", 0.0069, 0.2714, 0.7571], ["O", 0.5496, 0.4177, 0.9095], ["Sr", 0.1702, 0.8068, 0.6731], ["O", 0.8162, 0.663, 0.5174], ["Sr", 0.2786, 0.3593, 0.7586], ["Sr", 0.9094, 0.3769, 0.7846], ["O", 0.4849, 0.4988, 0.5182], ["O", 0.6593, 0.238, 0.58], ["Sr", 0.7463, 0.0558, 0.7594], ["O", 0.9731, 0.5865, 0.5864], ["O", 0.8514, 0.6691, 0.9707], ["O", 0.674, 0.5786, 0.6858], ["O", 0.1605, 0.2888, 0.5174], ["Sr", 0.4494, 0.7917, 0.9468], ["Sr", 0.4829, 0.7862, 0.6207], ["O", 0.8365, 0.2204, 0.9717], ["Sr", 0.9701, 0.6985, 0.5458], ["O", 0.3121, 0.6834, 0.6778], ["O", 0.7045, 0.1568, 0.8005], ["O", 0.2747, 0.095, 0.5659], ["Sr", 0.7966, 0.7977, 0.6509], ["Sr", 0.426, 0.5147, 0.702], ["Sr", 0.5025, 0.3393, 0.5438], ["O", 0.9903, 0.5015, 0.5204], ["O", 0.5026, 0.9971, 0.9703], ["O", 0.6862, 0.9775, 0.6465], ["Sr", 0.8168, 0.101, 0.6854], ["Sr", 0.4199, 0.1232, 0.5995], ["Sr", 0.6852, 0.6413, 0.9388], ["O", 0.9744, 0.2429, 0.5731], ["O", 0.6486, 0.9981, 0.7177], ["O", 0.0101, 0.9934, 0.97], ["Sr", 0.5594, 0.1842, 0.9447], ["O", 0.4993, 0.5103, 0.9698], ["O", 0.6423, 0.8983, 0.5869], ["O", 0.6781, 0.839, 0.5179], ["O", 0.388, 0.9652, 0.755], ["O", 0.2592, 0.3245, 0.6758], ["O", 0.1519, 0.8539, 0.5182], ["O", 0.3216, 0.5815, 0.7359], ["O", 0.6068, 0.5296, 0.5747], ["Sr", 0.9578, 0.5071, 0.9588], ["O", 0.848, 0.1809, 0.5182], ["O", 0.6664, 0.3308, 0.5181], ["O", 0.5835, 0.6197, 0.6256], ["O", 0.5253, 0.0023, 0.5186], ["Ca", 0.0876, 0.105, 0.585], ["Sr", 0.5212, 0.0661, 0.6558], ["Sr", 0.7695, 0.775, 0.5896], ["Sr", 0.7359, 0.451, 0.6026], ["Ca", 0.014, 0.8336, 0.9436], ["Sr", 0.0874, 0.7887, 0.6132], ["O", 0.6359, 0.801, 0.8565], ["Sr", 0.7574, 0.3946, 0.9008], ["Sr", 0.7184, 0.9369, 0.895], ["O", 0.3361, 0.915, 0.6276], ["O", 0.0915, 0.6093, 0.7681], ["Sr", 0.3268, 0.345, 0.945], ["O", 0.9157, 0.3677, 0.6903], ["O", 0.4113, 0.3175, 0.7269], ["O", 0.3504, 0.1759, 0.9687], ["Ca", 0.6431, 0.4623, 0.745], ["Sr", 0.3915, 0.8204, 0.7135], ["O", 0.947, 0.9289, 0.5596], ["Sr", 0.7861, 0.1335, 0.6072], ["Sr", 0.1567, 0.4562, 0.5419], ["O", 0.7123, 0.1539, 0.9128], ["Sr", 0.3559, 0.7383, 0.771]]}, "definitions": "The barrier for holes is the channel's valence edge less the insulator's, and that for electrons is the insulator's conduction edge less the channel's. By our own rule, the glass's valence edge passes over one filled level for every 20 anions, which in oxides usually puts it 0.2 to 0.7 eV under the highest, and with nitrogen can put it further. Its conduction edge passes over up to as many empty levels that are spread over fewer than ten atoms.", "run_times": ["r²SCAN and HSE06 on the channel's crystal (8 atoms): 8 s on 16 vCPUs (Intel Xeon).", "melt, quench and vibrations of the glass with PET-MAD, 6 runs (100 atoms): 1,116 to 1,822 s each on 4 vCPUs (AMD EPYC).", "r²SCAN relaxation of the glass in the DFT code, 6 runs (100 atoms): 267 to 800 s each on 16 vCPUs (Intel Xeon).", "levels of the glass in the DFT code, once with HSE06 and twice with dielectric-dependent PBE0, 6 runs (100 atoms): 283 to 463 s each on 16 vCPUs (AMD EPYC, Intel Xeon).", "melt and quench of the insulator on the channel with PET-MAD, 10 runs (280 atoms): 740 to 1,769 s each on 16 vCPUs (AMD EPYC, Intel Xeon).", "r²SCAN relaxation of the stack in the DFT code, 10 runs (376 atoms): 290 to 1,517 s each on 16 vCPUs (AMD EPYC, Intel Xeon)."]}